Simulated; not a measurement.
{"formula": "Sr2Ni3", "space_group": "Cmce", "property": "electric field gradients and quadrupole couplings", "method": {"name": "r²SCAN", "program": "our DFT code", "known_error": "In our tests on 74 crystals, 83 quadrupole couplings of various elements lay typically 10% from the measured ones, and within 25% four times in five, though small ones can be far off."}, "notes": ["The gradients are for atoms at rest. Vzz is the tensor's principal value of largest size. A coupling is the size of eQVzz/h, for the isotope's tabulated quadrupole moment Q (Stone, IAEA, INDC(NDS)-0833, 2021). A site's number counts its element's sites in the structure's order."], "caution": "Some of these results are doubtful; see the notes after them.", "values": {"sites": {"Sr": {"Vzz_1e21_V_per_m2": -5.65, "asymmetry": 0.7, "isotope": "87Sr", "quadrupole_coupling_size_MHz": 41.7, "highest_NQR_line_MHz": 6.67}, "Ni1": {"Vzz_1e21_V_per_m2": -1.49, "asymmetry": 0.37, "Vzz_axis": "at 33° to its shortest bond (to Ni)", "isotope": "61Ni", "quadrupole_coupling_size_MHz": 5.83, "highest_NQR_line_MHz": 2.98}, "Ni2": {"Vzz_1e21_V_per_m2": -1.61, "asymmetry": 0.65, "Vzz_axis": "at 41° to its shortest bond (to Ni)", "isotope": "61Ni", "quadrupole_coupling_size_MHz": 6.32, "highest_NQR_line_MHz": 3.37}}}, "structure": {"cell": {"a": 5.007, "b": 10.372, "c": 7.715}, "sites": [["Sr", "8f", 0, 0.1563, 0.4079], ["Ni", "4a", 0, 0, 0], ["Ni", "8e", 0.25, 0.42, 0.25]], "relaxed_in": "r²SCAN", "starting_structure": "a calculated one, made by putting other elements into a structure from the Materials Project or the Crystallography Open Database and relaxing it with the learned potential PET-OMat"}, "ground_state": {"method": "r²SCAN", "program": "our DFT code", "energy_above_hull_meV_per_atom": 92, "magnetic_order": "none"}, "notes_on_the_results": {"notes": ["By Löwdin's projections, Ni1's d orbitals hold 8.91 electrons, and dxy + dx²−y² − (dxz + dyz)/2 − dz² is +0.15, with z along the axis of Vzz; Ni2's d orbitals hold 8.92 electrons, and dxy + dx²−y² − (dxz + dyz)/2 − dz² is +0.17, with z along the axis of Vzz. These counts move charge from anions to cations, so they compare only between sites with like neighbours, and to about 0.03 electron. A positive imbalance makes Vzz more positive, but uneven p orbitals, which aren't counted, often outweigh it.", "The gradient at Ni1 and Ni2 is less sure than the known error says. In our repeats of gradients over 0.3 × 10²¹ V/m² that passed our other checks, our DFT code's and VASP's sizes differed by over a quarter at 17 of 48 sites of Ni and 12 of 44 of Ir, against 4% of all others.", "At Sr, a coarser mesh of k-points may change the gradient by up to a quarter, or by 0.04 × 10²¹ V/m² where it is small.", "The remaining notes are on the crystal's structure and ground state.", "The crystal lies 92 meV per atom above another structure of this formula, one from OQMD in space group P-3m1."]}, "run_times": {"this_property": ["Our DFT code, r²SCAN single point with electric field gradients, 2 runs (10 atoms): 19 s (960 k-points) and 38 s (2,304 k-points) on 16 vCPUs (AMD EPYC).", "Our DFT code, r²SCAN single point (10 atoms, 480 k-points): 53 s on 4 vCPUs (AMD EPYC).", "Together these used 19 vCPU-minutes."]}}